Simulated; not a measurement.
{"formula": "Fe3RhIr6", "space_group": "P2_1/m", "property": "Bader charges", "method": {"name": "r²SCAN, with Bader's analysis of the density", "program": "our DFT code", "known_error": "In our tests on over 100 crystals, our DFT code's and VASP's mean charges of an element differed by 0.01 e in the median, and by about 0.3 e at most, in perchlorates, where our DFT code's match a calculation with all the electrons."}, "notes": ["Sites are numbered by element in the order of the structure's list, and are given only where an element's atoms differ by 0.05 e or more.", "A Bader charge is not an oxidation state: in a salt it's usually smaller, and in an alloy it also counts how the atoms share the space.", "Our own script averages the atoms' charges, and gives any maximum of the density on a bond between two like atoms of a non-metal or metalloid to those atoms.", "Electrons between the atoms, as in an electride, count as an atom's unless the density has a maximum there.", "The values leave out spin–orbit coupling.", "The remaining notes are on the crystal's structure and ground state.", "r²SCAN puts the magnetic metals Cr, Fe and Co too low in energy beside many of their compounds, so one that has been made can seem unstable, most of all where that element is among its competing phases.", "r²SCAN can give a metal moments that are too large, or that the real one lacks, and can choose the wrong order."], "values": {"mean_charges_e": {"Fe": 0.76, "Rh": 0.13, "Ir": -0.4}, "charges_of_unlike_sites_e": {"Fe1": 0.72, "Fe2": 0.8, "Fe3": 0.75, "Ir1": -0.47, "Ir2": -0.43, "Ir3": -0.34, "Ir4": -0.14, "Ir5": -0.42, "Ir6": -0.62}, "mean_basin_volumes_Å3": {"Fe": 9.4, "Rh": 13.0, "Ir": 15.8}}, "structure": {"cell": {"a": 8.298, "b": 3.844, "c": 8.527, "beta": 92.03}, "sites": [["Fe", "2e", 0.0502, 0.25, 0.3991], ["Fe", "2e", 0.2473, 0.25, 0.9891], ["Fe", "2e", 0.8522, 0.25, 0.8075], ["Rh", "2e", 0.4508, 0.25, 0.5973], ["Ir", "2e", 0.1437, 0.25, 0.695], ["Ir", "2e", 0.3398, 0.25, 0.2912], ["Ir", "2e", 0.5524, 0.25, 0.9025], ["Ir", "2e", 0.6504, 0.25, 0.2036], ["Ir", "2e", 0.7593, 0.25, 0.5066], ["Ir", "2e", 0.9536, 0.25, 0.102]], "relaxed_in": "r²SCAN", "starting_structure": "a calculated one from the Alexandria database"}, "ground_state": {"method": "r²SCAN", "program": "our DFT code", "energy_above_hull_meV_per_atom": 42, "magnetic_order": "antiferromagnetic"}, "run_times": {"this_property": ["Our DFT code, r²SCAN single point with Bader charges (40 atoms, 180 k-points, spin-polarised): 11 min on 16 vCPUs (Intel Xeon)."]}}